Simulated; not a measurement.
{"property": "capture of carriers at a defect's level", "host": "α-quartz SiO₂", "formula": "SiO2", "space_group": "P3_221", "defect": "F on a site of O next to F on a site of O", "symbol": "F_O–F_O", "level": "(+1/0)", "series": ["Capture at the levels of F_O–F_O in α-quartz SiO₂", "Capture at the (+1/0) level of F_O in α-quartz SiO₂, alone and with a neighbouring defect"], "method": "Every value is calculated by DFT, and not measured, in our plane-wave PAW DFT code. Each is under its method's name: the screened hybrid HSE06; DD-r²SCAN, which is r²SCAN with a share of 1/ε∞ = 0.417 of unscreened exact exchange; the middle-range hybrid HISS; or plain r²SCAN, whose gap is too narrow. The cell has 144 sites, on r²SCAN's lattice, with one mean-value k-point and smooth cutoffs centred on 510 eV (HSE06 and HISS) and 570 eV (DD-r²SCAN and r²SCAN). Each charge's start came from a search of many sites, shapes and spins in r²SCAN and HSE06, on an earlier build. HSE06 relaxed those starts. To find two states that a downhill path joins, one charge's structure is then given the other charge and relaxed. Each method relaxed both states at those spins, and followed each along the line through the minima, with closed shells kept unpolarised. Lower electronic states were searched for at both minima's structures, and not at the other points. The points take a looser SCF tolerance than the default, which moved a test's energy by under 0.2 meV. Where the carrier leaves its orbital on the defect, the difference of the two curves is extended as a straight line. Levels have Kumagai and Oba's correction (Phys. Rev. B 89, 195205), and count from that method's own band edges. The ions beyond the cell are added, as a second vibration that a point charge displaces, to the relaxation energies, Huang–Rhys factors, light, barriers and cross-sections. Cross-sections follow Alkauskas, Yan and Van de Walle (Phys. Rev. B 90, 075202), on each method's anharmonic curves. All take HSE06's electron–phonon coupling with the bands within 26 meV of the edge, uncorrected for the cell's charge, and a point charge's Sommerfeld factor at HSE06's harmonic mean mass. That analysis is by our own code. There is no spin–orbit coupling, dispersion term, vibrational entropy or narrowing of the gap by vibrations.", "lab_check": {"result": "This kind missed most of the marks that were set before it was compared with measurements. Only its levels passed. The figures are HSE06's, mostly for Si, Ge and GaN, and no gate oxide or silicon nitride was checked.", "levels": "Passed in HSE06 and DD-r²SCAN, and missed in the other two. 55 of 57 were found, and missed by 0.13 eV on average (10% of the gap), and by up to 0.67. DD-r²SCAN's missed by 0.13, HISS's by 0.18 and r²SCAN's by 0.28. Differences within a host missed by 0.14 eV, which is 90% of their mean size, though those over 0.2 eV had the right sign in 93% of pairs. The only three in oxides (Ga₂O₃ and ZnO) were all about 0.4 eV too shallow (34 to 71% of their depth). HSE06's gaps of GaN and AlN are 8% too narrow, and the other hybrids' 5 to 16% too wide. Oxides' gaps may be further off.", "relaxation_energies": "Missed. 20 were too large by 0.17 eV on average (53% of the measured mean), as an offset and not a factor, and the other hybrids' were larger still. In GaN about 0.07 eV of that comes from how the measured ones are defined. Changes within a host were good to 28%, and those over 0.1 eV had the right sign in 96% of pairs. Ten phonon energies were 37% too low, largely as they leave out the ions beyond the cell.", "light": "Missed. All 16 energies were too low, by 0.45 eV on average (17%; DD-r²SCAN's missed by 12% and HISS's by 11%) and by up to 1.3 in ZnO, though changes over 0.2 eV within a host all had the right sign. Ten widths in GaN were within 11% on average, but their order was unreliable.", "cross_sections": "Missed badly. 30 of 44 got a value. The 16 that release under three times their relaxation energy were off by a median factor of 10, and by up to 10⁵. The other 14 were off by a median factor of about 6,000, and by up to 10¹⁰ or more, nearly all too low, as were all 7 at attractive centres.", "barriers": "Missed. The cross-sections' own had a value for only 11, which missed by 0.02 eV on average, or as much as their size. Of the 16 classical barriers on the curves, 8 were under 0.1 eV, and the rest were 0.12 to 2.3 eV. So a high barrier or a small cross-section here doesn't show that the real capture is slow."}, "known_error": "A random sample, of 69 levels of 25 defects, was repeated in HSE06 in a cell about twice as large, at one k-point. In gaps over 2 eV the levels moved by 0.3% of the gap on average, the relaxation energies by 1.5% of their mean and the barriers by 5% of theirs. In narrower gaps those were 1.3%, 7% and 27%, the last mostly in a few cases. Cross-sections typically moved under twofold, but at worst by over 10⁵ (in Ge). By the later, fuller set of those repeats, about one in nine distances between the minima, and one in seven Huang–Rhys factors, moved by 10% or more. Searching 26 crossings in all coordinates changed their barriers by about 20% of their mean, and lowered 5 by over 0.1 eV. In a small cell, VASP's HSE06 repeated 172 sums of the two relaxation energies to 0.3% of their mean in the wider gaps, and to 0.5% in the narrower. In one more it ended in another electronic state, and was 55% higher. A barrier that rests on an extended curve is rough. Searching 61 defects again, with three times the random moves, found a lower state at 7 of their 183 stable charges (4%).", "definitions": "Q is the mass-weighted distance along the straight line from the higher charge's minimum (x = 0) to the lower's (x = 1). A charge's relaxation energy is its energy at the other's structure above its own minimum. Its phonon energy is from the cell's curvature along Q about that minimum, and its Huang–Rhys factor counts the phonons in its relaxation. A barrier on the curves is the least classical energy at which the two states meet, with the carrier at its band's edge. Tunnelling or a crossing off the line can make a real activation energy far lower, and a repulsive centre's field adds to it. Marcus's is (released − λ)²/4λ, for the mean relaxation energy λ, where the two are within twofold. A capture is inverted if it releases more than the final charge's relaxation energy. Light's energies are vertical ones, between the level and that band's edge. They're given where they lie in the gap and both charges keep the carrier on the defect, and don't show that it glows. A width is at half height, for a Gaussian. It takes one vibration along the line for all those in the cell, and so is narrower than they would give wherever soft and stiff ones both take part. A cross-section is for direct capture by many phonons alone, into one final structure, and is the coefficient over √(3kT/m), with the density-of-states mass. It leaves out capture through excited or hydrogen-like states, other vibrations, Auger capture and light, so a real one can be far larger. The carrier is taken to be in its band, though many oxides trap holes by themselves. A host's atom between the sites, with an empty site beside it, has sometimes just swung aside by about 1 Å, with its bonds whole. A small v is a vacancy.", "notes_with_values_in_HSE06_unless_they_name_another_method": ["Some of these results are doubtful; see the notes after them."], "band_gap_eV": {"HSE06": 7.82, "DD-r²SCAN": 10.58, "HISS": 8.97, "r²SCAN": 6.61}, "level_above_valence_band_eV": {"HSE06": 1.93, "DD-r²SCAN": 3.69, "HISS": 2.62, "r²SCAN": 1.19}, "distance_between_the_minima_u½Å": {"HSE06": 4.54, "DD-r²SCAN": 4.72, "HISS": 4.64, "r²SCAN": 4.38}, "longest_move_of_an_atom_Å": {"HSE06": 0.47, "DD-r²SCAN": 0.52, "HISS": 0.47, "r²SCAN": 0.47}, "part_of_each_relaxation_energy_from_ions_beyond_the_cell_eV": 0.33, "states": [{"charge": 1, "net_spin_μB": 1, "structure_in_HSE06": "One F lies between the sites, with 1 Si at 1.58 Å. One F lies 0.53 Å from a 2-fold site of O, with 2 Si at 1.67 to 1.86 Å. A 2-fold site of O is empty, 1.15 Å from the F and 2.95 Å from the F. Those two atoms are 2.32 Å apart.", "relaxation_is_a_rough_one_from_an_extended_curve_in": "r²SCAN", "relaxation_energy_eV": {"HSE06": 1.91, "DD-r²SCAN": 2.28, "HISS": 2.19, "r²SCAN": 1.8}, "phonon_energy_meV": {"HSE06": 34, "DD-r²SCAN": 38, "HISS": 35, "r²SCAN": 34}, "Huang_Rhys_factor": {"HSE06": 49.0, "DD-r²SCAN": 54.0, "HISS": 56.0, "r²SCAN": 46.0}}, {"charge": 0, "net_spin_μB": 0, "structure_in_HSE06": "One F lies between the sites, with 1 Si at 1.59 Å. One F lies 0.90 Å from a 2-fold site of O, with 1 Si at 1.57 Å. A 2-fold site of O is empty, 1.40 Å from the F and 3.32 Å from the F. Those two atoms are 2.37 Å apart. Of the host's other atoms, these have drawn together: Si–Si from 3.06 to 2.34 Å.", "relaxation_energy_eV": {"HSE06": 3.17, "DD-r²SCAN": 3.55, "HISS": 3.39, "r²SCAN": 3.06}, "phonon_energy_meV": {"HSE06": 45, "DD-r²SCAN": 48, "HISS": 46, "r²SCAN": 45}, "Huang_Rhys_factor": {"HSE06": 66.0, "DD-r²SCAN": 70.0, "HISS": 70.0, "r²SCAN": 63.0}}], "electron_capture": {"reaction": "F_O–F_O(+1) + e⁻ → F_O–F_O(0)", "centre": "attractive", "energy_released_eV": {"HSE06": 5.89, "DD-r²SCAN": 6.89, "HISS": 6.35, "r²SCAN": 5.42}, "barrier_on_the_curves_eV": {"DD-r²SCAN": "over 2.5"}, "Marcus's_barrier_eV": {"HSE06": 1.11, "DD-r²SCAN": 1.35, "HISS": 1.13, "r²SCAN": 0.92}, "emitted_light_eV": {"HSE06": 2.72, "DD-r²SCAN": 3.34, "HISS": 2.95, "r²SCAN": 2.35}, "its_width_at_0_K_eV": {"HSE06": 0.75, "DD-r²SCAN": 0.75, "HISS": 0.76, "r²SCAN": 0.74}, "absorbed_light_that_frees_the_carrier_eV": {"HSE06": 7.8, "DD-r²SCAN": 9.17, "HISS": 8.54}, "doubts_on_the_cross_section": "An attractive centre often captures much faster through its hydrogen-like states.", "direct_multiphonon_cross_section_at_300_K_cm²": {"HSE06": 6.3e-22, "DD-r²SCAN": "under 1e-24", "HISS": 4.9e-23, "r²SCAN": 6.6e-20}, "in_HSE06": {"coupling_eV_per_u½Å": 0.064, "coupling_taken_at": "F_O–F_O(0)", "Sommerfeld_factor_at_300_K": 25.0, "coefficient_at_300_K_cm³_per_s": 1.1e-14, "cross_section_cm²": {"150 K": 1.7e-22, "450 K": 3.4e-21}, "its_activation_energy_near_300_K_eV": 0.09}}, "hole_capture": {"reaction": "F_O–F_O(0) + h⁺ → F_O–F_O(+1)", "centre": "neutral", "energy_released_eV": {"HSE06": 1.93, "DD-r²SCAN": 3.69, "HISS": 2.62, "r²SCAN": 1.19}, "barrier_rests_on_an_extended_curve_in": "r²SCAN", "barrier_on_the_curves_eV": {"HSE06": 0.0, "HISS": 0.04, "r²SCAN": 0.08}, "Marcus's_barrier_eV": {"HSE06": 0.04, "DD-r²SCAN": 0.05, "HISS": 0.0, "r²SCAN": 0.16}, "emitted_light_eV": {"DD-r²SCAN": 1.41, "HISS": 0.43}, "its_width_at_0_K_eV": {"DD-r²SCAN": 0.67}, "absorbed_light_that_frees_the_carrier_eV": {"HSE06": 5.1, "DD-r²SCAN": 7.24, "HISS": 6.02, "r²SCAN": 4.25}, "direct_multiphonon_cross_section_at_300_K_cm²": {"HSE06": 6.1e-15, "DD-r²SCAN": 1.6e-18, "HISS": 2.2e-15, "r²SCAN": 5e-16}, "its_range_among_the_hybrids_in_decades": 3.6, "in_HSE06": {"coupling_eV_per_u½Å": 0.0083, "coupling_taken_at": "F_O–F_O(+1)", "Sommerfeld_factor_at_300_K": 1.0, "coefficient_at_300_K_cm³_per_s": 3.5e-08, "cross_section_cm²": {"150 K": 9.1e-15, "450 K": 4.6e-15}, "its_activation_energy_near_300_K_eV": -0.02}}, "agreement_between_methods": {"the_level_lies": {"in the gap's lower half": "HSE06, DD-r²SCAN, HISS and r²SCAN"}, "the_lower_barrier_on_the_curves_is": {"the hole's": "HSE06, DD-r²SCAN, HISS and r²SCAN"}, "the_electron's_capture_is": {"inverted": "HSE06, DD-r²SCAN, HISS and r²SCAN"}, "the_hole's_capture_is": {"inverted": "HSE06, DD-r²SCAN and HISS", "not inverted": "r²SCAN"}, "range_of_λ_among_the_hybrids_as_percent_of_its_mean": 14}, "atoms_in_HSE06": {"orbital_that_takes_the_carrier": "By Löwdin's projections at x = 0.5 and one k-point, which can make like atoms differ, it has 31% on Si3 (mostly p), 26% on Si1 (mostly p), 10% on O4 (mostly p), 7% on F1 (mostly p), 6% on O2 (mostly p) and 6% on O1 (mostly p), and 1% on the half of the atoms that is furthest from the defect.", "bonds_and_near_distances_that_change_most_Å_from_+1_to_0": ["Si1–F2 1.865 → 2.616", "Si3–Si1 2.857 → 2.335", "Si2–F2 1.672 → 1.568", "O1–Si1 1.580 → 1.625", "O3–Si1 1.582 → 1.618", "Si4–O3 1.644 → 1.612"], "columns": "atom | place at x = 0, in Å from the defect's middle | move to x = 1, in Å | moments at x = 0 and 1, in μB", "nearest_atoms": ["F1 | -0.62 0.33 0.18 | 0.07 -0.30 -0.17 | 0.10 0.00", "F2 | 0.53 -1.44 -0.80 | 0.18 -0.34 -0.06 | 0.00 0.00", "Si1 | 0.95 0.11 0.15 | -0.03 0.37 0.28 | 0.22 0.00", "Si2 | 0.11 -2.53 -2.00 | 0.03 -0.11 -0.04 | 0.00 0.00", "Si3 | 0.18 2.27 1.86 | 0.06 -0.03 -0.04 | 0.38 0.00", "O1 | 1.77 0.75 -1.04 | -0.01 0.06 0.11 | 0.04 0.00", "O2 | -0.34 3.48 0.96 | 0.02 0.06 0.06 | 0.05 0.00", "O3 | 1.77 -0.67 1.25 | 0.00 0.06 0.01 | 0.04 0.00", "O4 | 1.56 2.62 2.58 | -0.04 0.09 0.11 | 0.08 0.00"]}, "curves_in_HSE06": {"columns": "x | Q in u½Å | the cell's energy in eV above its own minimum, of F_O–F_O(+1) | of F_O–F_O(0). Brackets mark a point that the curve leaves out, as one charge's electrons are changing their state there or before it, and a dash one that wasn't obtained.", "points": ["-0.67 | -3.02 | 2.670 | 7.798", "-0.53 | -2.43 | 1.459 | 6.283", "-0.39 | -1.76 | 0.636 | 5.015", "-0.28 | -1.25 | 0.281 | 4.261", "0.00 | 0.00 | 0.000 | 2.837", "0.25 | 1.13 | 0.128 | 1.818", "0.50 | 2.27 | 0.428 | 0.941", "0.75 | 3.40 | 0.885 | 0.272", "1.00 | 4.54 | 1.575 | 0.000", "1.19 | 5.38 | (2.235) | 0.185", "1.33 | 6.04 | (2.819) | 0.617", "1.49 | 6.75 | – | 1.414", "1.65 | 7.48 | – | 2.615"]}, "host_crystal": {"primitive_cell_Å": ["4.9192 0.0000 0.0000", "-2.4596 4.2602 0.0000", "0.0000 0.0000 5.4160"], "supercell_matrix": [[-2, 1, 0], [-2, -3, 0], [2, 1, 2]], "nearest_image_Å": 13, "means_over_directions_in_r²SCAN": {"optical_permittivity": 2.4, "static_permittivity": 4.5, "mean_longitudinal_optical_phonon_meV": 124}, "masses_of_one_band_and_valley_in_HSE06": {"electron": {"density_of_states": 0.49, "harmonic_mean": 0.49}, "hole": {"density_of_states": 4.2, "harmonic_mean": 3.0}}}, "notes_on_the_results": {"notes_with_values_in_HSE06_unless_they_name_another_method": ["In F_O–F_O(+1), F has left its site.", "F_O–F_O(+1) is never the lowest charge (a negative U), by at least 1.46 eV: +2 and 0 are equal at 3.40 eV from the valence band's edge.", "In F_O–F_O(0), F has left its site.", "A level that involves a strongly relaxed state can depend on the cell. "]}, "run_times": ["HSE06 relaxation and search for lower electronic states in our DFT code, 3 runs (144 atoms): 20 to 28 s each on one H100.", "HSE06 in our DFT code: both charges' relaxations, the points of both curves, and the searches for lower electronic states (144 atoms): 115 s on one H100.", "HSE06 relaxation of the perfect supercell, and band edges in the primitive cell, in our DFT code (144 atoms): 15 s on one H200.", "HSE06 electron–phonon couplings with the band edges in our DFT code (144 atoms): 101 s on one H100.", "DD-r²SCAN in our DFT code: both charges' relaxations, the points of both curves, and the searches for lower electronic states (144 atoms): 197 s on one H100.", "DD-r²SCAN relaxation of the perfect supercell, and band edges in the primitive cell, in our DFT code (144 atoms): 16 s on one H200.", "HISS in our DFT code: both charges' relaxations, the points of both curves, and the searches for lower electronic states (144 atoms): 196 s on one H100.", "HISS relaxation of the perfect supercell, and band edges in the primitive cell, in our DFT code (144 atoms): 24 s on one H200.", "r²SCAN in our DFT code: both charges' relaxations, the points of both curves, and the searches for lower electronic states (144 atoms): 620 s on 32 vCPUs (Intel Xeon 6975P-C).", "r²SCAN relaxation of the perfect supercell, and band edges in the primitive cell, in our DFT code (144 atoms): 10 s on 32 vCPUs (AMD EPYC)."]}